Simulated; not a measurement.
{"formula": "LaAgOS", "space_group": "P4/nmm", "property": "surface energy and band edges", "of": {"face": "(1 0 1)", "termination": "S, with AgO at 0.71 Å beneath it as cut"}, "method": {"name": "r²SCAN on a slab, with HSE06 for the band edges that are marked so", "program": "dft", "known_error": "In our tests on ten faces, ionisation energies were on average 0.4 eV off in HSE06 and 0.8 in r²SCAN, and up to 1.1 and 1.7 too low (MgO), and seven faces' affinities 0.3 and 0.4 eV off on average, and up to 0.9 and 1.2; the surface energy is untested."}, "notes": ["The band edges are the crystal's own, and leave out the face's states in the gap.", "The cut breaks 9.9 La–S (3.28 Å), 4.9 Ag–Ag (2.88 Å), 4.9 Ag–S (2.68 Å) and 4.9 La–O (2.38 Å) bonds per nm², for the two new faces together.", "The Ag–Ag pairs were taken for bonds by their distances alone. Here those atoms are at most weakly bonded to each other, so those pairs are better read as contacts.", "The slab is bare and stoichiometric. A learned potential (PET-OMat) chose its cut and starting positions, from which r²SCAN relaxed it, with its middle held. A reconstruction may have been missed.", "The remaining notes are on the crystal's structure and ground state.", "r²SCAN puts Cu's and Ag's filled d levels too high, so such a compound's gap is typically 0.6 to 1.1 eV too narrow, and can close."], "structure": {"origin_choice": 2, "cell": {"a": 4.069, "c": 9.1}, "sites": [["Ag", "2a", 0.75, 0.25, 0], ["La", "2c", 0.25, 0.25, 0.3646], ["O", "2b", 0.75, 0.25, 0.5], ["S", "2c", 0.25, 0.25, 0.8081]], "relaxed_in": "r²SCAN", "starting_structure": "a measured one from the Crystallography Open Database", "slab": {"atoms": 40, "thickness_A": 18.6, "surface_cell": {"a": 4.07, "b": 9.97, "gamma": 90.0}}}, "values": {"surface_energy_J_per_m2": 0.87, "ionisation_energy_eV": 5.41, "electron_affinity_eV": 3.63, "ionisation_energy_hse06_eV": 5.82, "electron_affinity_hse06_eV": 3.44, "gap_at_face_eV": 1.26, "filled_surface_states_above_valence_top_eV": 0.52, "tensile_surface_stress_averaged_over_directions_N_per_m": 0.6, "outer_atoms_move_out_from_slab_middle_A": {"S": -0.07}}, "ground_state": {"method": "r²SCAN", "program": "dft", "energy_above_hull_meV_per_atom": 0, "magnetic_order": "none"}, "notes_on_the_results": {"notes": ["Another cut of this face gives 0.87 J/m²."]}, "run_times": {"this_property": ["The learned potential PET-OMat, first guess at the structure, which DFT may not use (8 atoms): 9 s on 4 vCPUs (AMD EPYC).", "The learned potential PET-OMat, screening and relaxations of candidate slabs, 3 runs (at most 128 atoms): from 27 s (1 face) to 3.9 min (12 faces) on 16 vCPUs (Intel Xeon), summing to 6.3 min.", "r²SCAN relaxation in a fixed cell, 8 runs (cell with vacuum): from 19 s (48 atoms, 9 k-points, 2 steps) to 41 s (40 atoms, 8 k-points, 8 steps) on 16 vCPUs (AMD EPYC), summing to 3.8 min.", "r²SCAN single point, 11 runs: from 11 s (16 atoms, 48 k-points) to 70 s (32 atoms, 16 k-points, cell with vacuum) on 4 vCPUs (AMD EPYC), summing to 5.8 min.", "r²SCAN single point, 4 runs (cell with vacuum): from 16 s (40 atoms, 15 k-points) to 31 s (48 atoms, 10 k-points) on 16 vCPUs (AMD EPYC), summing to 96 s.", "r²SCAN single point with band energies, 4 runs (cell with vacuum): from 41 s (40 atoms, 15 k-points, bands at 21 k-points) to 70 s (48 atoms, 16 k-points, bands at 28 k-points) on 16 vCPUs (AMD EPYC), summing to 3.5 min.", "r²SCAN single point with band energies, 2 runs (8 atoms, bands at 1 k-point): 7 s (64 k-points) and 7 s (75 k-points) on 4 vCPUs (AMD EPYC).", "HSE06 single point (8 atoms, 64 k-points): 12 s on 16 vCPUs (AMD EPYC).", "HSE06 single point, 4 runs (cell with vacuum): from 5.1 min (32 atoms, 3 k-points) to 7.2 min (32 atoms, 9 k-points) on 16 vCPUs (AMD EPYC), summing to 26 min.", "Together these used 11 vCPU-hours.", "These runs were for 4 cuts of its faces together."]}}